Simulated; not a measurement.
{"formula": "YAlO3", "space_group": "Pnma", "property": "the electronic and static permittivities, Born charges and optical vibrations at Γ", "method": {"name": "the dielectric response, starting from the crystal as relaxed in PBEsol", "program": "our DFT code", "run_in": "PBEsol", "as_run": ["Our DFT code calculated the response to a field and the vibrations at Γ by perturbation theory in PBEsol, for the relaxed crystal."], "by_quantity": ["birefringence: PBEsol, of the electrons alone, at long wavelengths; in size", "refractive index: PBEsol, of the electrons alone, at long wavelengths"], "in_general": "Perturbation theory gives the electronic permittivity and, except in most magnets, the Born charges. Where it can't take the ground state's functional, another stands in. Harmonic vibrations give the ions' part. Against measurements, r²SCAN's electronic permittivity was typically 5% off (HSE06's 2%), at worst 31% high or 66% low, and the top frequency 3%. Across 120 crystals, r²SCAN's static permittivity was typically 4% off below 20, and 21% above. Our DFT code gives the electrons' response and force constants. A repeat uses VASP. Our own scripts take slopes where runs give only forces or Berry phases, impose symmetry and sum rules, find the modes, and apply Gonze and Lee's formulas."}, "notes": ["Our DFT code calculated the response to a field and the vibrations at Γ by perturbation theory in PBEsol, for the relaxed crystal."], "values": {"electronic_permittivity": 4.16, "static_permittivity": 17.1, "refractive_index": 2.039, "birefringence": 0.037, "lowest_optical_vibration_at_Γ_in_cm⁻¹": 128, "highest_vibration_at_Γ_without_the_longitudinal_shift_in_cm⁻¹": 716, "highest_vibration_at_Γ_with_the_longitudinal_shift_in_cm⁻¹": 748}, "structure": {"cell": {"a": 5.328, "b": 7.364, "c": 5.163}, "sites": [["Y", "4c", 0.0555, 0.25, 0.4867], ["Al", "4a", 0, 0, 0], ["O", "4c", 0.4769, 0.25, 0.587], ["O", "8d", 0.2053, 0.5458, 0.7048]], "relaxed_in": "PBEsol", "starting_structure": "a calculated one from the Materials Project"}, "notes_on_the_results": {"notes": ["Electronic permittivity ε∞, with the ions held: 4.17 along a, 4.08 along b and 4.23 along c, with a mean of 4.16. Well below the gap and above the vibrations, the mean gives a refractive index of 2.039, and the birefringence is 0.037.", "Born charges in e, as means over directions: Y +3.87, Al +2.96, O1 −2.29 (principal values −2.57, −2.33 and −1.96), O2 −2.27.", "Static permittivity, with the ions free and the cell held: 16.4 along a, 16.9 along b and 18.1 along c, with a mean of 17.1. Of the 13.0 that the ions add to the mean, 2.81 comes from the vibration at 231 cm⁻¹ (kinetic energy 46% O, 41% Y and 13% Al), 2.69 from that at 221 cm⁻¹ (55% O, 35% Y and 10% Al) and 2.09 from that at 253 cm⁻¹ (46% Y, 38% O and 16% Al). The lowest vibration that adds 0.1 or more is at 162 cm⁻¹ (83% Y and 12% Al), and adds 0.19. The polar vibrations' mean frequency, weighted by what each adds and taken over inverse squares, is 269 cm⁻¹.", "Optical vibrations at Γ, without the longitudinal shift, run from 128 to 716 cm⁻¹, and number 57. The lowest one's kinetic energy is 87% Y, and the highest one's 100% O. With the field that a long polar wave brings, the highest frequency in any direction is 748 cm⁻¹, and that vibration's kinetic energy is 63% O and 33% Al."]}, "run_times": {"this_calculation": ["Our DFT code, PBEsol DFPT Γ-point phonons, permittivity and Born charges with their ground state (20 atoms, 54 k-points, 54-point k-mesh for the density and further k-points of its own for the field's response): 19 s on 16 vCPUs (Intel Xeon)."]}}